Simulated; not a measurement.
{"formula": "HfNb2Ge2", "space_group": "P4/mbm", "property": "plasma frequency and Fermi velocity", "method": {"name": "r²SCAN", "program": "The DFT code and BoltzTraP2 26.3.1", "known_error": "In our tests on 28 metals, its plasma frequencies missed the measured ones by 13% in the median and were mostly too high, most of all in the magnets Fe and FeSn, at 1.7 and 2.6 times the measured."}, "notes": ["BoltzTraP2 interpolated the bands from 756 irreducible k-points. The sums over the Fermi surface are at 300 K, without spin–orbit coupling. The plasma frequency is Drude's, unscreened. All electrons are taken to have one mean free path λ, which isn't calculated. Correlations that make electrons heavier are left out."], "values": {"plasma_frequency_eV": 2.59, "rms_fermi_velocity_1e5_m_per_s": 4.35, "resistivity_times_mean_free_path_1e-16_ohm_m2": 33.5, "lowest_plasma_frequency_eV": 2.4, "highest_plasma_frequency_eV": 2.93, "resistivity_times_mean_free_path_along_best_axis_1e-16_ohm_m2": 26.1, "resistivity_times_mean_free_path_along_worst_axis_1e-16_ohm_m2": 39.1}, "structure": {"cell": {"a": 6.971, "c": 3.551}, "sites": [["Hf", "2a", 0, 0, 0], ["Nb", "4h", 0.1686, 0.6686, 0.5], ["Ge", "4g", 0.3696, 0.8696, 0]], "relaxed_in": "r²SCAN", "starting_structure": "a calculated one from the Alexandria database"}, "ground_state": {"method": "r²SCAN", "program": "dft", "energy_above_hull_meV_per_atom": 47, "magnetic_order": "none"}, "notes_on_the_results": {"notes": ["The plasma frequency is 2.40 eV in the ab plane and 2.93 along c, with a root mean square of 2.59. On their own k-mesh, these sums have 0.23 states per eV and atom at the Fermi level.", "The resistivity times λ is 39.1 × 10⁻¹⁶ Ω m² in the ab plane and 26.1 along c, with a harmonic mean of 33.5."]}, "run_times": {"this_property": ["r²SCAN single point with band energies (10 atoms, 252 k-points, bands at 60 k-points): 21 s on 4 vCPUs (Intel Xeon).", "r²SCAN single point with band energies, 6 runs (10 atoms, 252 k-points): from 7 s (bands at 130 k-points) to 16 s (bands at 756 k-points) on 16 vCPUs (AMD EPYC), summing to 76 s.", "BoltzTraP2, band interpolation and Boltzmann transport, 4 runs (10 atoms): from 3 s (6 bands, 315 irreducible k-points) to 6 s (7 bands, 756 irreducible k-points) on 4 vCPUs (AMD EPYC), summing to 17 s.", "Together these used 23 vCPU-minutes."]}}